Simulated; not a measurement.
{"formula": "RbPtPaS3", "space_group": "Cmcm", "property": "effective masses", "method": {"name": "r²SCAN+rVV10 without spin–orbit coupling or phonons, as the bare bands' conductivity masses, averaged over each edge's carriers at 300 K", "program": "The DFT code and BoltzTraP2 26.3.1"}, "notes": ["A carrier's mass is the harmonic mean over directions.", "The distance to the next band is the least at one k-point, among the states within 0.1 eV of the edge.", "Values are capped at 50 mₑ. A heavier mass is only rough, and the interpolation's noise can make it far too light.", "In reality an actinide's 5f bands are much changed by spin–orbit coupling and by correlation, which are left out, so the figures for any edge that is made of them are only a rough guide.", "Coordinates of k are in the reciprocal axes of the conventional cell.", "The remaining notes are on the crystal's structure and ground state.", "Few compounds of Pa have been made, so a missing competing phase is likelier than usual.", "The ground state's two gaps alone don't show whether spin–orbit coupling has inverted the bands.", "With spin–orbit coupling a gap in r²SCAN+rVV10 is usually too narrow, unless the bands are inverted, so it needn't be nearer the real one than the gap without."], "caution": "Some of these results are doubtful; see the notes after them.", "structure": {"cell": {"a": 3.969, "b": 14.463, "c": 10.084}, "sites": [["Rb", "4c", 0, 0.2545, 0.25], ["Pt", "4c", 0, 0.5325, 0.25], ["Pa", "4a", 0, 0, 0], ["S", "4c", 0, 0.9359, 0.25], ["S", "8f", 0, 0.3762, 0.5501]], "relaxed_in": "r²SCAN+rVV10", "starting_structure": "a calculated one from the Alexandria database"}, "values": {"electron_mass_mₑ": 11, "electron_masses_by_direction_mₑ": {"along a": 3.9, "along c": 50, "along b": "over 50"}, "electron_density_of_states_mass_mₑ": 15, "effective_density_of_conduction_states_at_300_K_per_cm3": 1.4e+21, "conduction_bottom_at": "zone-boundary point k = (0.5, 0.5, 0)", "distance_to_the_next_conduction_band_eV": 0.0, "hole_mass_mₑ": 1.5, "hole_masses_by_direction_mₑ": {"along a": 0.59, "along c": 3.8, "along b": 33}, "hole_density_of_states_mass_mₑ": 2.9, "effective_density_of_valence_states_at_300_K_per_cm3": 1.2e+20, "valence_top_at": "zone-boundary point k = (0, 1, 0)", "distance_to_the_next_valence_band_eV": 0.0}, "ground_state": {"method": "r²SCAN+rVV10", "program": "dft", "energy_above_hull_meV_per_atom": 10, "magnetic_order": "none"}, "notes_on_the_results": {"notes": ["Electrons, whose edge lies at the zone-boundary point k = (0.5, 0.5, 0): 3.93 mₑ along a, 49.7 along c and 100 along b, with a harmonic mean of 10.6. Their density-of-states mass, with all bands and valleys, is 14.7 mₑ. At the edge's own wavevector, the next band lies 0.04 eV higher. Among the states within 0.1 eV of the edge, that vertical distance falls to zero.", "HSE06 puts the conduction bottom at zone-boundary point k = (0, 1, 0), so the electrons' masses may differ from these.", "The gap of these bands, 0.61 eV, is well under HSE06's with spin–orbit coupling, 1.26, so their edges may be other states than the real ones, or have other shapes.", "The remaining notes are on the crystal's structure and ground state.", "At its size, the gap in r²SCAN+rVV10 is typically 20 to 40% too narrow, by our tests, and can be under half the real one."], "on_the_method": {"known_error": "We have no test on bands as narrow as its electrons', whose masses depend strongly on the functional, and whose real carriers often hop as small polarons."}}, "run_times": {"this_property": ["r²SCAN+rVV10 single point with band energies, 5 runs (12 atoms, 96 k-points): from 10 s (bands at 48 k-points) to 18 s (bands at 320 k-points) on 16 vCPUs (AMD EPYC), summing to 76 s.", "BoltzTraP2, band interpolation and Boltzmann transport (12 atoms, 10 bands, 519 irreducible k-points): 6 s on 4 vCPUs (AMD EPYC).", "Together these used 21 vCPU-minutes."]}}